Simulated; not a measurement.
{"formula": "ZrAs2", "space_group": "P4/nmm", "property": "electric field gradients and quadrupole couplings", "method": {"name": "r²SCAN", "program": "dft", "known_error": "In our tests on 74 crystals, 83 quadrupole couplings of various elements lay typically 10% from the measured ones, and within 25% four times in five, though small ones can be far off."}, "notes": ["The gradients are for atoms at rest. Vzz is the tensor's principal value of largest size. A coupling is the size of eQVzz/h, for the isotope's tabulated quadrupole moment Q (Stone, IAEA, INDC(NDS)-0833, 2021). A site's number counts its element's sites in the structure's order."], "caution": "Some of these results are doubtful; see the notes after them.", "structure": {"origin_choice": 2, "cell": {"a": 3.762, "c": 8.171}, "sites": [["Zr", "2c", 0.25, 0.25, 0.2688], ["As", "2a", 0.75, 0.25, 0], ["As", "2c", 0.25, 0.25, 0.619]], "relaxed_in": "r²SCAN", "starting_structure": "a calculated one from the Alexandria database"}, "values": {"sites": {"Zr": {"Vzz_1e21_V_per_m2": 0.38, "asymmetry": 0.0, "isotope": "91Zr", "quadrupole_coupling_size_MHz": 1.63, "highest_NQR_line_MHz": 0.489}, "As1": {"Vzz_1e21_V_per_m2": -21.2, "asymmetry": 0.0, "Vzz_axis": "along c", "isotope": "75As", "quadrupole_coupling_size_MHz": 159, "highest_NQR_line_MHz": 79.7}, "As2": {"Vzz_1e21_V_per_m2": 1.29, "asymmetry": 0.0, "Vzz_axis": "along c (towards a neighbouring Zr)", "isotope": "75As", "quadrupole_coupling_size_MHz": 9.67, "highest_NQR_line_MHz": 4.84}}}, "ground_state": {"method": "r²SCAN", "program": "dft", "energy_above_hull_meV_per_atom": 25, "magnetic_order": "none"}, "notes_on_the_results": {"notes": ["At As2, a coarser mesh of k-points changes the gradient by 10%.", "By Löwdin's projections, As1's p orbital along the axis of Vzz holds 1.36 electrons, and the two across it 1.04 each on average; As2's p orbital along the axis of Vzz holds 1.24 electrons, and the two across it 1.24 each on average. These counts move charge from anions to cations, so they compare only between sites with like neighbours, and to about 0.03 electron. In our tests such counts followed large changes of a gradient, but not always those of about 10%.", "At Zr, a coarser mesh of k-points may change the gradient by up to a quarter, or by 0.04 × 10²¹ V/m² where it is small.", "The remaining notes are on the crystal's structure and ground state.", "The crystal lies 25 meV per atom above another structure of this formula, a measured one (COD 1530914) in space group Pnma."]}, "run_times": {"this_property": ["r²SCAN single point with electric field gradients (6 atoms, 3,388 k-points): 11 s on 16 vCPUs (Intel Xeon).", "r²SCAN single point with electric field gradients (6 atoms, 1,620 k-points): 16 s on 4 vCPUs (AMD EPYC).", "r²SCAN single point (6 atoms, 726 k-points): 14 s on 4 vCPUs (AMD EPYC).", "Together these used 4.9 vCPU-minutes."]}}